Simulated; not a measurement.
{"formula": "Ba2Sr3CaMg2Si4O16", "space_group": "Pm", "property": "Seebeck coefficient against doping and temperature", "of": {"carriers": "holes"}, "method": {"name": "Boltzmann equation at a constant relaxation time, on r²SCAN's bands with spin–orbit coupling", "program": "The DFT code and BoltzTraP2 26.3.1", "known_error": "In our only tests with gaps over 1 eV in r²SCAN, on three oxides and TiCoSb, whose gaps reach 2.2 eV, it fell short of all 14 measured coefficients, typically by a third. Our checks add no k-points between the lines that a note describes, so a value can occasionally be off by several times what they show, above all where many bands cross near an edge, as in a supercell."}, "notes": ["But for a few atoms, the crystal's cell is nearly 2 copies of a smaller one. The smaller cell's bands and phonon branches are folded into this one's zone, so a gap may be direct, or a state or mode lie at Γ, only by that folding.", "Each mass is that of one parabolic band with as many holes and the same conductivity or Seebeck coefficient.", "The values without an axis are for grains of all orientations side by side. In so low a symmetry the axes are the conductivity's principal ones, which are found anew at each doping and temperature.", "While one sign of carrier conducts, the coefficient depends on how the relaxation time changes with energy, and not on its length. The second set of values has scattering in proportion to the density of states, which in doped crystals missed measurements by more, nearly always falling short, and sometimes had the wrong sign.", "Doping only moves the Fermi level in the static crystal's bands, which is crude at 10²¹ per cm³. Phonon drag and polarons are left out, and whether the crystal can be so doped or so heated isn't calculated.", "The remaining notes are on the crystal's structure and ground state.", "The gap in r²SCAN is typically 20 to 30% too narrow, by our tests."], "caution": "Some of these results are doubtful; see the notes after them.", "values": {"net_doping_per_cm3": [1e+18, 1e+19, 1e+20, 1e+21], "seebeck_coefficient_microvolt_per_K": {"300 K": [755, 557, 361, 177], "600 K": [828, 630, 432, 235], "900 K": [863, 665, 466, 268]}, "seebeck_coefficient_with_scattering_by_density_of_states_microvolt_per_K": {"300 K": [683, 485, 291, 134], "600 K": [793, 594, 397, 208], "900 K": [838, 640, 442, 246]}, "seebeck_coefficient_by_axis_microvolt_per_K": {"best conducting": {"300 K": [756, 558, 361, 174], "600 K": [815, 617, 418, 220], "900 K": [843, 644, 446, 247]}, "second": {"300 K": [749, 551, 356, 181], "600 K": [856, 658, 460, 266], "900 K": [900, 702, 503, 306]}, "third": {"300 K": [756, 558, 364, 191], "600 K": [856, 658, 460, 267], "900 K": [896, 698, 500, 302]}}, "conductivity_over_relaxation_time_1e18_per_ohm_m_s": {"300 K": [0.0065, 0.065, 0.64, 5.8], "600 K": [0.0051, 0.051, 0.51, 4.9], "900 K": [0.0044, 0.044, 0.44, 4.2]}, "conductivity_over_relaxation_time_by_axis_1e18_per_ohm_m_s": {"best conducting": {"300 K": [0.014, 0.14, 1.4, 13], "600 K": [0.011, 0.11, 1.1, 10], "900 K": [0.0083, 0.083, 0.83, 7.9]}, "second": {"300 K": [0.0028, 0.028, 0.27, 2.4], "600 K": [0.0024, 0.024, 0.24, 2.4], "900 K": [0.0024, 0.024, 0.24, 2.4]}, "third": {"300 K": [0.0027, 0.027, 0.26, 2.4], "600 K": [0.0024, 0.024, 0.24, 2.4], "900 K": [0.0024, 0.024, 0.24, 2.4]}}, "fermi_level_below_the_valence_band_top_eV": {"300 K": [-0.16, -0.1, -0.04, 0.03], "600 K": [-0.38, -0.26, -0.14, -0.02], "900 K": [-0.62, -0.44, -0.26, -0.08]}, "conductivity_mass_in_electron_masses": {"300 K": [4.4, 4.4, 4.4, 4.8], "600 K": [5.5, 5.5, 5.5, 5.7], "900 K": [6.4, 6.4, 6.5, 6.7]}, "seebeck_mass_in_electron_masses": {"300 K": [7.6, 7.6, 7.7, 7.8], "600 K": [6.7, 6.7, 6.7, 6.5], "900 K": [5.8, 5.8, 5.8, 5.7]}, "highest_power_factor_over_relaxation_time_1e10_W_per_m_K2_s": {"300 K": 18, "600 K": 27, "900 K": 30}, "doping_at_that_power_factor_per_cm3": {"300 K": 1e+21, "600 K": 1e+21, "900 K": 1e+21}, "seebeck_coefficient_at_that_power_factor_microvolt_per_K": {"300 K": 177, "600 K": 235, "900 K": 268}, "gap_of_these_bands_eV": 5.75}, "structure": {"cell": {"a": 6.969, "b": 5.479, "c": 9.485, "beta": 90}, "sites": [["Ba", "1a", 0, 0, 0], ["Ba", "1b", 0.0003, 0.5, 0.5001], ["Sr", "1a", 0.3411, 0, 0.668], ["Sr", "1a", 0.6612, 0, 0.3333], ["Sr", "1b", 0.341, 0.5, 0.1655], ["Ca", "1b", 0.6681, 0.5, 0.8341], ["Mg", "1a", 0.5004, 0, 0.9987], ["Mg", "1b", 0.5005, 0.5, 0.5017], ["Si", "1a", 0.23, 0, 0.3336], ["Si", "1a", 0.7723, 0, 0.669], ["Si", "1b", 0.2262, 0.5, 0.8332], ["Si", "1b", 0.7723, 0.5, 0.1644], ["O", "1a", 0.0004, 0, 0.3333], ["O", "1a", 0.0016, 0, 0.6675], ["O", "1a", 0.3249, 0, 0.1752], ["O", "1a", 0.6782, 0, 0.8271], ["O", "1b", 0.0016, 0.5, 0.1659], ["O", "1b", 0.3205, 0.5, 0.6749], ["O", "1b", 0.6776, 0.5, 0.3234], ["O", "1b", 0.9941, 0.5, 0.8336], ["O", "2c", 0.3216, 0.2628, 0.9121], ["O", "2c", 0.3242, 0.2375, 0.413], ["O", "2c", 0.6777, 0.2395, 0.5912], ["O", "2c", 0.6781, 0.2641, 0.0836]], "relaxed_in": "r²SCAN", "starting_structure": "a calculated one from the Alexandria database"}, "ground_state": {"method": "r²SCAN", "program": "dft", "energy_above_hull_meV_per_atom": 7, "magnetic_order": "none"}, "notes_on_the_results": {"notes": ["The bands have a gap of 5.75 eV, against a gap of 5.75 eV without spin–orbit coupling.", "Within 0.3 eV of their top, the valence bands have maxima at a point near k = (0, 0.33, 0) (2 valleys), at the zone-boundary point k = (0, 0.5, 0) (one valley, 0.03 eV lower), at a point near k = (0.25, 0, 0) (2 valleys, 0.15 eV lower) and at the zone-boundary point k = (0, 0.5, 0.5) (one valley, shared by 2 bands, 0.20 eV lower). Here k is in the reciprocal axes of the conventional cell. Valleys with a barrier of under 15 meV between them count as one. Where two bands cross, the interpolation can make the crossing look like a valley.", "The sums count the calculated bands' states within 1.2 eV of the band edges, with BoltzTraP2's limit on the Fermi function's argument (fd._FD_XMAX) set to 60. For the second set, our script finds the mean squared velocity at each energy in bins of 0.005 meV, on up to eight randomly shifted k-meshes.", "BoltzTraP2 interpolated the bands from 540 k-points that symmetry leaves distinct, and misses further points near the edges by about 1 meV. The crystal's lattice planes lie up to 9.5 Å apart, so each k-point near a band edge was put on a line of 12 across the zone, at right angles to those planes. As a check, the sums were repeated with lines of half as many, and with a Fourier series that is smoother from one line to the next, each time with other random shifts. That changes the given tables of Seebeck coefficients and conductivities by 5% or less, with a coefficient's size taken as at least 86 μV/K and at most 500.", "The highest power factor is sought among the dopings of 10¹⁷ to 10²¹ per cm³ that give the coefficient the carriers' own sign, and leave the Fermi level within 0.5 eV of the gap. At 300, 600 and 900 K it is still rising at one of those limits."]}, "run_times": {"this_property": ["r²SCAN+SOC single point with band energies, 3 runs (28 atoms, 32 k-points): from 97 s (bands at 39 k-points) to 3.5 min (bands at 142 k-points) on 16 vCPUs (Intel Xeon), summing to 6.7 min.", "r²SCAN+SOC single point with band energies, 2 runs (28 atoms, 32 k-points): 5.5 min (bands at 179 k-points) and 11 min (bands at 180 k-points) on 16 vCPUs (Intel Xeon).", "BoltzTraP2, band interpolation and Boltzmann transport, 3 runs (28 atoms, 44 bands): from 47 s (351 irreducible k-points) to 59 s (540 irreducible k-points) on 4 vCPUs (AMD EPYC), summing to 2.6 min.", "BoltzTraP2, band interpolation and search for valleys (28 atoms, 44 bands, 187 irreducible k-points): 4 s on 4 vCPUs (AMD EPYC).", "Together these used 6.4 vCPU-hours."]}}